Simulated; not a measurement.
{"formula": "K3TmY2S6", "space_group": "C2/m", "property": "effective masses", "method": {"name": "r²SCAN+rVV10 without spin–orbit coupling or phonons, as the bare bands' conductivity masses, averaged over each edge's carriers at 300 K", "program": "Our DFT code and BoltzTraP2 26.3.1", "known_error": "We have no test with 4f electrons in the core, and in our tests against HSE06 with spin–orbit coupling, r²SCAN's mean masses were 8% off for the electrons of 12 semiconductors and 13% off for the holes of nine, which were mostly too light."}, "notes": ["A carrier's mass is the harmonic mean over directions.", "The distance to the next band is the least at one k-point, among the states within 0.1 eV of the edge.", "Real 4f levels, which are left out, can lie within the gap, and then take the place of a band edge.", "Coordinates of k are in the reciprocal axes of the conventional cell.", "The remaining notes are on the crystal's structure and ground state.", "Tm is calculated as trivalent, with its 4f electrons held in the core, so their moment and levels are left out. Its PAW file is pslibrary's, regenerated with an added f projector that was set by agreement with VASP.", "Tm's empty 4f level may really lie below the conduction band, and narrow the gap.", "The gap in r²SCAN+rVV10 is usually too narrow, unless a real 4f level lies inside it."], "values": {"electron_mass_mₑ": 0.56, "electron_masses_by_direction_mₑ": {"along a": 0.51, "along b": 0.51, "normal to the ab plane": 0.72}, "electron_density_of_states_mass_mₑ": 1.4, "effective_density_of_conduction_states_at_300_K_per_cm3": 4.2e+19, "conduction_bottom_at": "zone-boundary point k = (0, 1, 0)", "distance_to_the_next_conduction_band_eV": 0.47, "hole_mass_mₑ": 0.89, "hole_masses_by_direction_mₑ": {"along b": 0.64, "along a": 0.64, "normal to the ab plane": 3.8}, "hole_density_of_states_mass_mₑ": 1.7, "effective_density_of_valence_states_at_300_K_per_cm3": 5.5e+19, "valence_top_at": "Γ", "distance_to_the_next_valence_band_eV": 0.0}, "structure": {"cell": {"a": 6.933, "b": 12.01, "c": 7.623, "beta": 107.66}, "sites": [["K", "2a", 0, 0, 0], ["K", "4g", 0, 0.3327, 0], ["Tm", "2d", 0, 0.5, 0.5], ["Y", "4h", 0, 0.1666, 0.5], ["S", "4i", 0.2384, 0, 0.7035], ["S", "8j", 0.2325, 0.3352, 0.7033]], "relaxed_in": "r²SCAN+rVV10", "starting_structure": "a calculated one from the Alexandria database"}, "ground_state": {"method": "r²SCAN+rVV10", "program": "our DFT code", "energy_above_hull_meV_per_atom": 1, "magnetic_order_without_4f_moments": "none"}, "notes_on_the_results": {"notes": ["Two bands meet at the valence top, to within 5 meV."]}, "run_times": {"this_property": ["Our DFT code, r²SCAN+rVV10 single point with band energies, 6 runs (12 atoms, 40 k-points): from 7 s (bands at 55 k-points) to 34 s (bands at 269 k-points) on 16 vCPUs, summing to 1.8 min.", "BoltzTraP2, band interpolation and Boltzmann transport (12 atoms, 6 bands, 722 irreducible k-points): 38 s on 4 vCPUs (AMD EPYC).", "Together these used 32 vCPU-minutes."]}}